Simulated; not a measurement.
{"formula": "YSe3", "space_group": "Cmcm", "property": "orbital make-up of the electronic states", "method": {"name": "r²SCAN+rVV10, with Löwdin's projections of the states", "program": "our DFT code", "known_error": "In our tests on 61 crystals, our DFT code and VASP agreed within 0.05 eV on a centre and 1 point on a share nine times in ten, but another choice of orbitals often changes a share by 10 to 60% of itself, and typically moves a centre by 0.1 eV, or by 0.3 for an early metal's d and 0.7 for a metal's p."}, "notes": ["Our DFT code projects the states on free atoms' orbitals, made orthogonal by Löwdin's method, and our own script averages over energy, so counts and shares are approximate.", "A shell's centre is the mean energy of the middle 80% of its filled states, over all its element's atoms, and its marks are the means around their 10% and 90% points. Its count includes its share of the bonds, so a formally empty shell has one too.", "Energies are from the Fermi level, and states are counted down to −17 eV. A shell may have gaps between its marks, so its centre is a mean and needn't be a level. Weight in a distant band can pull a mark far out, and the centre too.", "Densities of states are of both spins, and are converged to about 5%, except beside narrow peaks and in dips. Those at the Fermi level are averaged over about 0.1 eV, so beside a steep edge they take in its tail.", "The rest of the states lies in shells that aren't named, such as most elements' outer s, or in no orbital, as between the atoms. Most metals' empty p shells aren't projected on, so their neighbours' counts and shares take in part of that weight.", "The d shell of Y is wide enough to take in part of the neighbours' states, so its weight in the filled states and at the Fermi level can be too high.", "These states are calculated without spin–orbit coupling, which would split Se 4p."], "values": {"filled_shells": {"Y 4d": {"electrons_per_atom": 1.9, "centre_eV": null, "lower_mark_eV": null, "upper_mark_eV": -1.1}, "Se 4p": {"electrons_per_atom": 4.3, "centre_eV": -2.88, "lower_mark_eV": -5.6, "upper_mark_eV": -0.9}}, "states_at_the_fermi_level_per_eV_per_atom": 0.18, "mean_states_per_eV_per_atom_in_ranges_from_the_fermi_level": {"−1.5 to 0 eV": 0.52, "−0.3 to 0 eV": 0.18, "0 to 0.3 eV": 0.17, "0 to 1.5 eV": 0.16}, "shares_at_the_fermi_level_percent": {"Se 4p": 89, "Y 4d": 3, "the rest": 9}, "states_at_the_fermi_level_per_eV_per_atom_of_its_element": {"Y 4d": 0.02, "Se 4p": 0.21}}, "structure": {"cell": {"a": 3.893, "b": 24.321, "c": 3.898}, "sites": [["Y", "4c", 0, 0.1702, 0.25], ["Se", "4c", 0, 0.2945, 0.25], ["Se", "4c", 0, 0.5726, 0.25], ["Se", "4c", 0, 0.9276, 0.25]], "relaxed_in": "r²SCAN+rVV10", "starting_structure": "a calculated one from the Open Quantum Materials Database"}, "ground_state": {"method": "r²SCAN+rVV10", "program": "our DFT code", "energy_above_hull_meV_per_atom": 17, "magnetic_order": "none"}, "notes_on_the_results": {"notes": ["Part of Y 4d lies far down, among the s bands, which pull its lower mark down to −12.0 eV, and can pull its centre too, which comes out at −3.50 eV, so neither is given as a value.", "Within 1.5 eV of the Fermi level the density of states, per eV and atom and averaged over about 0.1 eV, is highest (0.86) at the lower end of that range. Within 1.5 eV of the Fermi level it is lowest (0.16) at +0.80 eV."]}, "run_times": {"this_property": ["Our DFT code, r²SCAN+rVV10 single point with density of states (8 atoms, 9×9×9 k-mesh, 17×17×17 k-mesh for the density of states): 43 s on 16 vCPUs (AMD EPYC)."]}}